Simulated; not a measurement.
{"formula": "AgMn2PaO6", "space_group": "R3", "property": "magnetic ground state among collinear orders", "method": {"name": "r²SCAN+U (U = 1.7 eV on Mn)", "program": "dft", "known_error": "On oxides and halides with a U in our tests, it told rightly whether a magnet has a net moment or is an antiferromagnet in 158 of 184, missed measured ordered moments by 0.3 μB on average, and gave an order to 10 of 11 that really have none."}, "notes": ["The moments are spins alone, and a site's is that within a sphere whose radius is about 0.4 of its atom's shortest bond.", "A label such as Mn1 counts that element's sites, in the structure's order.", "The values with spin–orbit coupling rest on a further run, with no atom moved and the spins started along c. All the others leave it out.", "Few compounds of Pa have been made, so a missing competing phase is likelier than usual.", "In our tests on oxides of divalent Mn or Ni, the gap in r²SCAN with a U was mostly too narrow, by up to 1.8 eV."], "caution": "Some of these results are doubtful; see the notes after them.", "values": {"magnetic_order": "ferromagnetic", "kind_of_order_is_decided_in_this_method": true, "net_moment_μB_per_formula_unit": 8.0, "magnetisation_T": 0.76, "site_moments_μB": {"Mn1": 2.92, "Mn2": 4.04, "Pa": 0.05}, "with_spin_orbit": {"sizes_of_spin_moments_μB": {"Mn": {"from": 2.92, "to": 4.04}}, "net_spin_moment_μB_per_formula_unit": 8.0}, "without_it_on_the_same_k_points": {"sizes_of_spin_moments_μB": {"Mn": {"from": 2.92, "to": 4.04}}, "net_spin_moment_μB_per_formula_unit": 8.0}, "list_of_orders": [{"order": "parallel spins", "energy_meV_per_magnetic_atom": 0}, {"order": "spins opposed in 1/6 of the Mn1–Mn2 pairs at 3.84 Å and 1/6 at 4.05 Å", "energy_meV_per_magnetic_atom": 15.4}, {"order": "spins opposed in all of the Mn1–Mn2 pairs at 3.84 Å and none at 4.05 Å", "energy_meV_per_magnetic_atom": 30}, {"order": "spins opposed in 1/3 of the Mn1–Mn2 pairs at 3.84 Å and 1/3 at 4.05 Å", "energy_meV_per_magnetic_atom": 34}, {"order": "spins opposed in all of the Mn1–Mn2 pairs at 3.84 Å and all at 4.05 Å", "energy_meV_per_magnetic_atom": 92}]}, "structure": {"cell": {"a": 5.424, "c": 14.366}, "sites": [["Ag", "3a", 0, 0, 0], ["Mn", "3a", 0, 0, 0.228], ["Mn", "3a", 0, 0, 0.7401], ["Pa", "3a", 0, 0, 0.5259], ["O", "9b", 0.0624, 0.3541, 0.815], ["O", "9b", 0.0894, 0.7528, 0.2984]], "relaxed_in": "r²SCAN+U (U = 1.7 eV on Mn)", "starting_structure": "a calculated one from the Alexandria database"}, "ground_state": {"method": "r²SCAN+U", "program": "dft", "energy_above_hull_meV_per_atom": 151}, "notes_on_the_results": {"notes": ["By their coarse meshes of k-points, the list's energies can be several meV off.", "The pairs that O bridges at over 140° are Mn–O–Mn at 3.84 Å (144°) and 4.05 Å (153°).", "This is the lowest state found from nine collinear starts. The list's distances and energies, per Mn, are from rougher runs with fewer k-points, on the structure relaxed from parallel spins. An order that turns over less often, as with two layers up and two down, or unevenly, as with one spin in four, lies closer to parallel spins, at +15.4 meV per Mn in the rougher runs, but isn't counted as the best other state. At least one more order whose period is longer than the shortest in its direction lies closer too, and isn't counted either. The list leaves out further states, from +39 up."]}}